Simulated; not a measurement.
{"formula": "CaPt4Si12", "space_group": "Im-3", "property": "relaxed structure and formation energy", "method": {"name": "r²SCAN", "program": "dft", "known_error": "On alloys and other crystals with few anions or none in our tests, it missed measured formation enthalpies by 0.05 eV per atom and volumes by 1.5% on average. Its competing phases and elements may have used any of our builds. Put on one zero, their energies agreed within 0.13 meV per atom in nine of ten, but about one magnetic run in fifty ended in another state."}, "notes": ["A learned potential took the relaxation's first steps, and DFT finished it. No distortion of lower symmetry was looked for, except any that an order of spins or orbitals brings, so the crystal may be unstable against one.", "The values with spin–orbit coupling rest on a further run, with no atom moved. All the others leave it out.", "The hull is built from a list of measured and predicted phases of these elements, in the same method. Most of those were relaxed by a learned potential and then loosely by DFT, which in a few left the potential's cell as it was.", "In our tests the cohesive energies of 22 transition metals missed by 0.4 eV per atom on average, and a compound carries its elements' errors in proportion.", "The states at the Fermi level are averaged over about 0.1 eV.", "The formation energy is relative to fcc Ca, fcc Pt and diamond Si.", "Our list of phases has no other structure of this formula, so none was compared."], "values": {"formation_energy_eV_per_atom": -0.367, "energy_above_hull_meV_per_atom": 95, "cohesive_energy_eV_per_atom": 5.12, "band_gap_eV": 0.0, "states_at_fermi_level_per_eV_per_atom": 0.51, "unenhanced_sommerfeld_coefficient_mJ_per_K2_per_mol_of_atoms": 1.2, "density_g_per_cm3": 6.57, "volume_Å3_per_atom": 17.22, "magnetic_order": "none", "formation_energy_with_spin_orbit_eV_per_atom": -0.369, "band_gap_with_spin_orbit_eV": 0.0, "states_at_fermi_level_with_spin_orbit_per_eV_per_atom": 0.45, "dimensions_of_bonding": 3, "is_polar": false, "nearest_neighbours_Å": {"Si–Si": 2.39, "Pt–Si": 2.43, "Ca–Si": 3.23}, "neighbours": {"Ca": "12 Si at 3.23 Å", "Pt": "6 Si at 2.43 Å [octahedron, angles 82 to 98°]", "Si": "2 Si at 2.39 and 2.47 Å, 2 Pt at 2.43 Å and 1 Ca at 3.23 Å [4 more Si at 3.18 Å]"}, "shortest_distances_of_other_pairs_Å": {"Ca–Pt": 3.62}, "lowest_mixture_of_other_formulas": [{"formula": "Si", "share_of_atoms": 0.412}, {"formula": "PtSi", "space_group": "Pnma", "share_of_atoms": 0.294, "formation_energy_eV_per_atom": -0.69, "structure_is_from": "the Materials Project"}, {"formula": "Ca2Pt3Si5", "space_group": "Ibam", "share_of_atoms": 0.294, "formation_energy_eV_per_atom": -0.881, "structure_is_from": "the Materials Project"}], "energy_above_that_mixture_meV_per_atom": 95}, "structure": {"cell": {"a": 8.366}, "sites": [["Ca", "2a", 0, 0, 0], ["Pt", "8c", 0.25, 0.25, 0.25], ["Si", "24g", 0, 0.1474, 0.3571]], "relaxed_in": "r²SCAN", "before_relaxation": {"source": "a calculated one from the Alexandria database", "space_group": "Im-3", "cell": {"a": 8.4}, "sites": [["Ca", "2a", 0, 0, 0], ["Pt", "8c", 0.25, 0.25, 0.25], ["Si", "24g", 0, 0.1471, 0.3577]]}}, "notes_on_the_results": {"notes": ["No moments survive from a start with parallel spins."]}, "run_times": {"relaxation_and_ground_state": ["The learned potential PET-MAD, first guess at the structure, which DFT may not use (17 atoms): 11 s on 4 vCPUs (AMD EPYC).", "r²SCAN single point, 4 runs (17 atoms): from 9 s (5×5×5 k-mesh, light settings) to 14 s (5×5×5 k-mesh, spin-polarised, light settings) on 4 vCPUs (AMD EPYC), summing to 45 s.", "r²SCAN relaxation (17 atoms, 5×5×5 k-mesh, 5 steps): 13 s on 16 vCPUs (Intel Xeon).", "r²SCAN single point with band energies (17 atoms, 6×6×6 k-mesh, bands at 59 k-points): 11 s on 16 vCPUs (AMD EPYC).", "r²SCAN single point with density of states (17 atoms, 4×4×4 k-mesh, 8×8×8 k-mesh for the density of states): 9 s on 16 vCPUs (AMD EPYC).", "r²SCAN+SOC single point with density of states (17 atoms, 4×4×4 k-mesh, 8×8×8 k-mesh for the density of states): 21 s on 16 vCPUs (AMD EPYC).", "Together these used 18 vCPU-minutes."]}}